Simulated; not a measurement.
{"guest": "Sn", "face": "ScSi(010)", "about": "Sn in place of Si, from the face inwards. That bears on whether it gathers at the face of a growing film of ScSi, or is buried in it. The face was cut from the crystal with a = 3.98, b = 9.87, c = 3.66 Å, with Sc outermost.", "method": "Plane-wave PAW DFT in VASP 6.6.1, with its usual datasets at 450 eV. rev-vdW-DF2 made the structures, from the proposals of the learned potential PET-MAD. RPBE, BEEF-vdW and r²SCAN+rVV10 are single points on those, with all lengths scaled to each one's own lattice. The face is an ideal one, in a small cell with no other defect, and energies are electronic unless they say otherwise. The slab is Sc24Si24, 12.5 Å thick with its lowest 16 atoms held, in a cell of 0.58 nm² by 26.1 Å. Its k-mesh is 3×3 for structures and 4×4 shifted for energies, which are extrapolated from a Gaussian smearing of 0.2 eV, and have a dipole correction. The slab's runs have no spin, and each state was tested for a magnet from one start in rev-vdW-DF2. Against rev-vdW-DF2's, lengths are +1.2% in RPBE, +0.1% in BEEF-vdW, +0.2% in r²SCAN+rVV10. The guest is counted from solid α-Sn, and the atom that it replaces from solid Si, which needn't be in equilibrium with this compound.", "search": "One Si atom was replaced in each of 3 of its planes. At each site, PET-MAD relaxed 32 starts up to 1.5 Å off the site, and DFT the lowest one or two that stayed within 2.4 Å of it and left the other atoms on theirs. Any structure in which whole planes of the film had slid was set aside, even if lower, since these values are for the unfaulted film. The guest may be lower between the atoms, on top of the face, or where a neighbour has filled the site, none of which is sought here, and nor is any barrier.", "known_errors": ["Our check against measurements, mostly quoted ones, had only lone atoms in pure metals, with no halogen and only two on a lattice site. It added the interstitials' zero-point energies. For the deepest H's energy against the enthalpy of solution in the bulk, in 14 cases (H), rev-vdW-DF2 was off by a mean 0.11 eV (24% of their mean size), and by 21% in the changes between them, which met our mark. The first figure is 42% in RPBE, 52% in BEEF-vdW and 23% in r²SCAN+rVV10. For the face's state against the deepest, beside the enthalpy of segregation, in 15 cases (C, S, Si and H), rev-vdW-DF2 was off by a mean 0.29 eV (23% of their mean size), and by 56% in the changes between them, which missed our mark. The first figure is 25% in RPBE, 25% in BEEF-vdW and 30% in r²SCAN+rVV10. Those on a lattice site were off by 0.70 eV (50%) and 0.75 eV (79%), against measurements that we had marked beforehand as weak.", "In random samples, the differences between a case's states and tops moved by a mean 0.01 eV (1% of their mean size) and at most 0.10 eV, in 174 cases, with two more k-points each way in rev-vdW-DF2. Lone atoms' formation energies then moved by a mean 0.01 eV (1% of their mean size) and at most 0.14 eV, in 171 cases. The Bader charges' grid wasn't tested.", "Our DFT code, a second code with its own datasets, differed on the energies between states and tops by a mean 0.02 eV (1% of their mean size) and at most 0.14 eV, in 122 cases, and in r²SCAN+rVV10 by a mean 0.02 eV (1% of their mean size) and at most 0.15 eV, in 122 cases. It didn't repeat the formation energies.", "On lattice sites, a larger slab moved those differences in rev-vdW-DF2 by a mean 0.11 eV (13% of their mean size) and at most 0.53 eV, in 18 cases, and the formation energies by a mean 0.09 eV (5% of their mean size) and at most 0.59 eV, in 20 cases.", "Between the atoms, a larger slab moved those differences in rev-vdW-DF2 by a mean 0.08 eV (4% of their mean size) and at most 0.37 eV, in 9 cases, and the formation energies by a mean 0.05 eV (4% of their mean size) and at most 0.20 eV, in 9 cases.", "With three times the starts, on the same potential, 1 of 119 states and 1 of 15 tops were new or over 0.05 eV lower."], "sites": [{"site_under_the_outermost_atoms_Å": 0.4, "the_guest_lies": "in the site", "formation_energy_eV": {"rev-vdW-DF2": 0.4, "RPBE": 0.48, "BEEF-vdW": 0.54, "r²SCAN+rVV10": 0.39, "range": "0.15 eV, 33% of their mean size", "signs": "agree"}, "energy_over_that_at_5.4_Å_eV": {"rev-vdW-DF2": -0.58, "RPBE": -0.61, "BEEF-vdW": -0.64, "r²SCAN+rVV10": -0.58, "range": "0.06 eV, 10% of their mean size", "signs": "agree"}, "in_rev-vdW-DF2": {"move_off_the_site_Å": 0.52, "height_over_the_clean_face's_outermost_atoms_Å": 0.12, "nearest_neighbours_Å": {"Sc": [2.82, 2.82, 2.82, 2.82, 3.37, 3.37], "Si": [2.85, 2.85]}, "bader_charge_e": -1.04, "largest_move_of_a_film_atom_Å": 0.13, "it_and_its_neighbours_Å": "Sn 0.00 0.00 0.12; Sc 2.09 -1.90 0.02; Sc -2.09 -1.90 0.02; Sc 2.09 1.90 0.02; Sc -2.09 1.90 0.02; Si 0.00 1.83 -2.07; Si 0.00 -1.82 -2.07; Sc 1.98 0.00 -2.61; Sc -1.98 0.00 -2.61"}}, {"site_under_the_outermost_atoms_Å": 2.1, "the_guest_lies": "in the site", "formation_energy_eV": {"rev-vdW-DF2": 0.9, "RPBE": 1.01, "BEEF-vdW": 1.1, "r²SCAN+rVV10": 0.89, "range": "0.21 eV, 22% of their mean size", "signs": "agree"}, "energy_over_that_at_5.4_Å_eV": {"rev-vdW-DF2": -0.07, "RPBE": -0.08, "BEEF-vdW": -0.08, "r²SCAN+rVV10": -0.08, "range": "0.01 eV, of values near zero", "signs": "agree"}, "in_rev-vdW-DF2": {"move_off_the_site_Å": 0.07, "height_over_the_clean_face's_outermost_atoms_Å": -2.14, "nearest_neighbours_Å": {"Si": [2.7, 2.7], "Sc": [2.8, 2.85, 2.85, 2.85, 2.85, 3.0, 3.0]}, "bader_charge_e": -1.15, "largest_move_of_a_film_atom_Å": 0.2, "it_and_its_neighbours_Å": "Sn 0.00 0.00 -2.14; Si 0.00 -1.87 -0.20; Si 0.00 1.87 -0.20; Sc 0.00 0.00 -4.94; Sc -2.07 -1.90 -2.61; Sc 2.07 -1.90 -2.61; Sc 2.07 1.90 -2.61; Sc -2.07 1.90 -2.61; Sc 2.02 0.00 0.07; Sc -2.02 0.00 0.07"}}, {"site_under_the_outermost_atoms_Å": 5.4, "the_guest_lies": "in the site", "formation_energy_eV": {"rev-vdW-DF2": 0.98, "RPBE": 1.09, "BEEF-vdW": 1.18, "r²SCAN+rVV10": 0.97, "range": "0.21 eV, 20% of their mean size", "signs": "agree"}, "in_rev-vdW-DF2": {"move_off_the_site_Å": 0.17, "height_over_the_clean_face's_outermost_atoms_Å": -5.22, "nearest_neighbours_Å": {"Si": [2.62, 2.62], "Sc": [2.8, 2.84, 2.84, 2.84, 2.84, 3.08, 3.08]}, "bader_charge_e": -1.13, "largest_move_of_a_film_atom_Å": 0.21, "it_and_its_neighbours_Å": "Sn 0.00 0.00 -5.22; Si 0.00 1.88 -7.05; Si 0.00 -1.88 -7.05; Sc 0.00 0.00 -2.42; Sc 2.07 -1.90 -4.76; Sc 2.07 1.90 -4.76; Sc -2.07 -1.90 -4.76; Sc -2.07 1.90 -4.76; Sc 2.00 0.00 -7.56; Sc -2.00 0.00 -7.56"}}], "doubts": ["Some of these results are doubtful; see the notes after them."], "notes_on_the_results": {"doubts": ["The state at 5.4 Å may be a magnet, as its test with spin gave no usable energy."]}, "run_times": ["rev-vdW-DF2 single points on a crystal at several volumes in VASP, 3 runs (2 to 4 atoms): 395 to 665 s each on 16 vCPUs (AMD EPYC).", "RPBE single points on a crystal at several volumes in VASP, 3 runs (2 to 4 atoms): 23 to 237 s each on 16 vCPUs (AMD EPYC, Intel Xeon).", "BEEF-vdW single points on a crystal at several volumes in VASP, 3 runs (2 to 4 atoms): 395 to 801 s each on 16 vCPUs (AMD EPYC, Intel Xeon).", "r²SCAN+rVV10 single points on a crystal at several volumes in VASP, 3 runs (2 to 4 atoms): 303 to 716 s each on 16 vCPUs (AMD EPYC, Intel Xeon).", "a search with the learned potential PET-MAD, 4 runs (48 atoms): 38 to 49 s each on 16 vCPUs (AMD EPYC, Intel Xeon).", "rev-vdW-DF2 relaxation of a slab in VASP, with the learned potential PET-MAD choosing the steps, 6 runs (48 atoms): 479 to 798 s each on 16 vCPUs (AMD EPYC, Intel Xeon).", "rev-vdW-DF2 single point on a slab in VASP, with Bader's charges by critic2, 4 runs (48 atoms): 404 to 603 s each on 16 vCPUs (AMD EPYC, Intel Xeon).", "RPBE, BEEF-vdW and r²SCAN+rVV10 single points on a slab in VASP, 4 runs (48 atoms): 854 to 2,030 s each on 16 vCPUs (AMD EPYC).", "rev-vdW-DF2 test for spin in VASP, 4 runs (48 atoms): 1,075 to 4,924 s each on 16 vCPUs (AMD EPYC, Intel Xeon)."]}